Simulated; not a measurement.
{"formula": "Bi3GaO6", "space_group": "Cmc2_1", "property": "second-order optical susceptibility", "method": {"name": "r²SCAN perturbation theory to third order, for the electrons at low frequency with the ions held", "program": "The DFT code, with our own scripts for the figures over directions", "known_error": "In our tests on 17 crystals with gaps over 1.5 eV in r²SCAN, a main entry was typically 15% from the one measured with infrared light and at worst 3 times it, in NaNO₂, and small entries were far rougher."}, "notes": ["The response has local fields but no excitons, and keeps r²SCAN's own gap, which is about 3.1 eV on its k-mesh, though a mesh can miss the band edges.", "d is half of χ⁽²⁾, in Voigt's notation with x, y and z along a, b and c. Symmetry, and Kleinman's at low frequency, gives the entries that aren't listed, and all change sign in the inverted crystal.", "A powder's d is Kurtz and Perry's root mean square over orientations, which ignores phase matching. The largest d is a size, without its sign.", "Where a cation has a lone pair, as Pb, Bi and Sn can, r²SCAN can greatly overstate the polar distortion, as it did in PbTiO₃ and Sn₂P₂S₆.", "The tests that give the known error had no compound of Bi.", "The values leave out spin–orbit coupling.", "The remaining notes are on the crystal's structure and ground state.", "With spin–orbit coupling a gap in r²SCAN is usually too narrow, so it needn't be nearer the real one than the gap without."], "caution": "Some of these results are doubtful; see the notes after them.", "values": {"powder_d_pm_per_V": 5.35, "largest_d_with_pump_and_harmonic_polarised_alike_pm_per_V": 6.35, "light_polarised_for_that_d": "at θ = 56° from z and φ = 0° from x", "d_pm_per_V": {"d31": 5.7, "d32": 5.48, "d33": -1.3}, "refractive_indices_for_light_polarised": {"along a": 2.411, "along b": 2.336, "along c": 2.364}, "miller_ratio_pm_per_V": 0.054}, "structure": {"cell": {"a": 9.516, "b": 11.87, "c": 5.447}, "sites": [["Bi", "4a", 0, 0.1005, 0], ["Bi", "8b", 0.1917, 0.3828, -0.0135], ["Ga", "4a", 0, 0.3047, 0.5409], ["O", "4a", 0, 0.276, 0.2131], ["O", "4a", 0, 0.4395, 0.7151], ["O", "8b", 0.1494, 0.0334, 0.2598], ["O", "8b", 0.1634, 0.2492, 0.6943]], "relaxed_in": "r²SCAN", "starting_structure": "a calculated one from the Alexandria database"}, "ground_state": {"method": "r²SCAN", "program": "dft", "energy_above_hull_meV_per_atom": 58, "magnetic_order": "none"}, "notes_on_the_results": {"notes": ["Miller's ratio is the powder's d over the cube of the mean linear susceptibility. The run bounds its own numerical error at 0.01 pm/V in an entry of d.", "A vibration at Γ is imaginary, at 93i cm⁻¹, so in r²SCAN the crystal would distort, unless zero-point motion or heat holds it. The values are for the structure as it stands.", "The remaining notes are on the crystal's structure and ground state.", "Without spin–orbit coupling, a wide gap in r²SCAN of an oxide of Bi is typically within about 10% of the measured edge of absorption."]}, "run_times": {"this_property": ["r²SCAN DFPT Raman tensors and χ⁽²⁾ with their ground state (20 atoms, 12 k-points, 80-point k-mesh for the density and further k-points of its own for the field's response): 2.9 min on 16 vCPUs (AMD EPYC)."]}}